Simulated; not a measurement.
{"formula": "Mn2TeS6", "space_group": "C2/m", "property": "magnetic ground state among collinear orders", "method": {"name": "r²SCAN+rVV10", "program": "dft", "known_error": "On insulators without a U in our tests, it told rightly whether a magnet has a net moment or is an antiferromagnet in 124 of 135, missed measured ordered moments by 0.4 μB on average, and gave an order to 9 of 22 that really have none. Its competing phases and elements may have used any of our builds. Put on one zero, their energies agreed within 0.13 meV per atom in nine of ten, but about one magnetic run in fifty ended in another state."}, "notes": ["The moments are spins alone, and a site's is that within a sphere whose radius is about 0.4 of its atom's shortest bond.", "A label such as S1 counts that element's sites, in the structure's order.", "The values with spin–orbit coupling rest on a further run, with no atom moved and the spins started along c. All the others leave it out."], "caution": "Some of these results are doubtful; see the notes after them.", "values": {"magnetic_order": "antiferromagnetic", "kind_of_order_is_decided_in_this_method": true, "net_moment_μB_per_formula_unit": 0.0, "site_moments_μB": {"Mn": [2.94, -2.94], "S1": [0.07, -0.07], "S2": [0.14, -0.14]}, "with_spin_orbit": {"sizes_of_spin_moments_μB": {"Mn": 2.94}}, "without_it_on_the_same_k_points": {"sizes_of_spin_moments_μB": {"Mn": 2.94}}, "list_of_orders": [{"order": "the ground state's order (spins opposed in none of the Mn–Mn pairs at 3.39 Å, all at 6.13 Å and 1/3 at 6.23 Å)", "energy_meV_per_magnetic_atom": -9.0}, {"order": "spins opposed in none of the Mn–Mn pairs at 3.39 Å, none at 6.13 Å and all at 6.23 Å", "energy_meV_per_magnetic_atom": -8.3}, {"order": "parallel spins", "energy_meV_per_magnetic_atom": 0}, {"order": "spins opposed in none of the Mn–Mn pairs at 3.39 Å, all at 6.13 Å and 2/3 at 6.23 Å", "energy_meV_per_magnetic_atom": 3.0}, {"order": "spins opposed in all of the Mn–Mn pairs at 3.39 Å, all at 6.13 Å and all at 6.23 Å", "energy_meV_per_magnetic_atom": 7.2}]}, "structure": {"cell": {"a": 15.129, "b": 3.488, "c": 7.239, "beta": 103.17}, "sites": [["Mn", "4i", 0.3295, 0, 0.6572], ["Te", "2a", 0, 0, 0], ["S", "4i", 0.1771, 0, 0.1234], ["S", "4i", 0.1724, 0, 0.5632], ["S", "4i", 0.4899, 0, 0.727]], "relaxed_in": "r²SCAN+rVV10", "starting_structure": "a calculated one from the Alexandria database"}, "ground_state": {"method": "r²SCAN+rVV10", "program": "dft", "energy_above_hull_meV_per_atom": 64}, "notes_on_the_results": {"notes": ["By their coarse meshes of k-points, the list's energies can be several meV off.", "Spins are parallel out to 5.99 Å, and opposed in all of the Mn–Mn pairs at 6.10 Å and in none at 6.24 Å. The spins form (100) layers 2.3 to 5.0 Å apart, two up and two down.", "This is the lowest state found from 17 collinear starts. The list's distances and energies, per Mn, are from rougher runs with fewer k-points, on the structure relaxed from parallel spins. With the two compared states relaxed and with the full k-points, this state lies 13.3 meV per Mn below parallel spins. The list leaves out further states, from +8.9 up.", "Calculated moments can open a gap as narrow as this crystal's in one that is really a metal, as r²SCAN's do in TaSe₂, though a real gap may also be wider."]}}